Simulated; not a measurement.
{"formula": "AgZn2InTe4", "space_group": "I-42m", "property": "point defect", "of": {"defect": "In vacancy"}, "method": {"name": "HSE06 supercell at one k-point, with the atoms held where r²SCAN+rVV10 left them after a search in PBEsol, and corrected for its size", "program": "VASP 6.6.1, with our DFT code for the band gap and the permittivities, and pydefect 0.10.1 for the correction"}, "notes": ["Charges from +1 to −3 were calculated, in a supercell of 48 atoms whose images lie 11.7 Å apart. There, at one mean-value k-point, away from Γ, VASP relaxed 28 defect structures with PBEsol, and then, with r²SCAN+rVV10, the best at each charge that the defect held. A relaxation stops, often at its first step in the second functional, once it is predicted to gain under 4 meV more in the first or 8 meV in the second, and that gain is counted. One that runs out of steps may have up to 50 meV left. The size correction (after Kumagai and Oba) uses a static permittivity of 11.1 to 11.4 by axis.", "At a charge of −1 or above, the vacancy's holes can bond the anions around it in many ways. So further starting structures brought those anions together, or moved one towards the empty site. The most promising new structures, if any, were also relaxed in r²SCAN+rVV10, and count where it finds them clearly lower. A still lower one isn't ruled out.", "Each charge's spin was chosen at a k-point that splits degenerate levels, and in PBEsol unless another came close there, so a higher one may be the true one.", "The remaining notes are on the crystal's structure and ground state.", "r²SCAN+rVV10 puts Cu's and Ag's filled d levels too high, so such a compound's gap is typically 0.6 to 1.1 eV too narrow, and can close.", "With spin–orbit coupling a gap in r²SCAN+rVV10 is usually too narrow, so it needn't be nearer the real one than the gap without."], "caution": "Some of these results are doubtful; see the notes after them.", "values": {"host_band_gap_eV": 1.53, "stable_charges": [1, 0, -1, -2, -3], "further_charges_may_be_stable": true, "transition_levels": [{"charges": "+1/0", "above_valence_band_eV": 0.31, "below_conduction_band_eV": 1.22}, {"charges": "0/-1", "above_valence_band_eV": 0.61, "below_conduction_band_eV": 0.92}, {"charges": "-1/-2", "above_valence_band_eV": 0.79, "below_conduction_band_eV": 0.74}, {"charges": "-2/-3", "above_valence_band_eV": 1.08, "below_conduction_band_eV": 0.45}]}, "structure": {"cell": {"a": 6.259, "c": 12.526}, "sites": [["Ag", "2a", 0, 0, 0], ["Zn", "4d", 0, 0.5, 0.25], ["In", "2b", 0, 0, 0.5], ["Te", "8i", 0.2472, 0.2472, 0.1335]], "relaxed_in": "r²SCAN+rVV10", "starting_structure": "a calculated one from the Materials Project"}, "ground_state": {"method": "r²SCAN+rVV10", "program": "our DFT code", "energy_above_hull_meV_per_atom": 10, "magnetic_order": "none"}, "notes_on_the_results": {"notes": ["VASP then ran HSE06 on five of the defect's structures and on the perfect cell, with the atoms held. Those are the states that were stable in r²SCAN or might become so, and the hybrid hasn't tested any other charge. The valence-band top is the perfect cell's highest level, moved by r²SCAN's step from its k-point to the true top, and the gap of 1.5 eV is HSE06's by our DFT code. These values leave out spin–orbit coupling, which narrows the ground state's gap by 0.24 eV.", "As the Fermi level rises through the gap, the defect's charge goes from +1 to 0, then −1, then −2, then −3. (+1/0) lies 0.31 eV above the valence-band top and 1.22 eV below the conduction-band bottom. (0/−1) lies 0.61 eV above the valence-band top and 0.92 eV below the conduction-band bottom. (−1/−2) lies 0.79 eV above the valence-band top and 0.74 eV below the conduction-band bottom. (−2/−3) lies 1.08 eV above the valence-band top and 0.45 eV below the conduction-band bottom.", "Counting from the valence-band top, the study from r²SCAN+rVV10's energies, in the same gap, has (+1/0) at 0.01 eV; (0/−1) at 0.27 eV; (−1/−2) at 0.79 eV; (−2/−3) at 1.11 eV. Not all of that study's levels are settled.", "At a charge of −3, its 4 nearest Te (at first 2.79 Å away) move about 0.3 Å inwards. At a charge of −2, with one unpaired electron and 62% of the atoms' spin on two Te, its 4 nearest Te (at first 2.79 Å away) move about 0.3 Å inwards. At a charge of −1, with two unpaired electrons and 67% of the atoms' spin on four Te, its 4 nearest Te (at first 2.79 Å away) move about 0.3 Å inwards. At a charge of 0, with one unpaired electron and 67% of the atoms' spin on two Te, its 4 nearest Te (at first 2.79 Å away) move by 0.3 to 0.6 Å inwards, and two Te have formed a bond of 2.91 Å. At a charge of +1, its 4 nearest Te (at first 2.79 Å away) move about 0.55 Å inwards, and 4 atoms have between them formed 2 Te–Te bonds of 2.91 Å.", "The study in r²SCAN has these doubts, which the hybrid hasn't tested. With the Fermi level at the conduction-band bottom, Zn on In's site and a distant vacancy of Zn together cost 1.3 eV less, so there this vacancy may turn into such a pair.", "The charge −1 is stable by only 0.09 eV, which is within this method's error, so it may not be stable at all."], "on_the_method": {"known_error": "This sort of defect wasn't checked systematically, but donors' levels deeper than 0.1 eV were 0.3 eV from measured ones on average, and anion vacancies' 0.5 eV."}}, "run_times": {"this_property": ["Our DFT code, r²SCAN single point, 2 runs (8 atoms): 7 s (36 k-points) and 28 s (147 k-points) on 4 vCPUs.", "Our DFT code, r²SCAN single point with band energies, 2 runs (8 atoms, 36 k-points): 11 s (bands at 10 k-points) and 14 s (bands at 39 k-points) on 4 vCPUs (Intel Xeon 6975P-C).", "Our DFT code, HSE06 single point with band energies (8 atoms, 75 k-points, bands at 3 k-points): 88 s on 16 vCPUs (AMD EPYC).", "Our DFT code, r²SCAN single point with band energies (8 atoms, 75 k-points, bands at 4 k-points): 11 s on 4 vCPUs (AMD EPYC).", "Our DFT code, r²SCAN DFPT Γ-point phonons, permittivity and Born charges with their ground state (8 atoms, 5×5×5 k-mesh, 7×7×7 k-mesh for the density and further k-points of its own for the field's response): 1.7 min on 16 vCPUs (AMD EPYC).", "pydefect, finite-size charge corrections, 37 runs: 1 to 3 s each on 4 vCPUs, summing to 86 s.", "Its runs, timed or not, include those on the perfect crystal, and the semilocal search for the defect's structures."]}}